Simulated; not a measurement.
{"material": "amorphous SiO₂/largely crystalline HfO₂ with an oxide layer of 75% Th and 25% Ge", "family": "dipole layers between amorphous silica and largely crystalline hafnia", "design": {"dopant": "Ge", "codopant": "Th", "share": 75}, "added_cations_1e14_per_cm2": {"Ge": 1.81, "Th": 5.44}, "method": "Learned potentials made this structure. NEP89 quenched the two films, and PET-MAD relaxed them, and then, with every mass set to 25 u, melted the middle of the stack at 5000 K, held it at 3200 K for 4.5 ps, cooled it to 1400 K in 9 ps and then to 100 K, and relaxed it. r²SCAN at 500 eV (PAW, Γ point, dipole correction) then relaxed it for up to 12 steps, towards 0.12 eV/Å. Atoms tagged 0 stayed where the potentials put them, and those tagged 2 moved as one body. The undoped stacks' and crystalline oxides' values were calculated beforehand in the DFT code, with the same PAW files. A threshold shift is the vacuum step of a blank, which is the same stack with a layer of HfO₂, less this stack's.", "check_against_measurements": "This method missed its check: for six elements, differences between mean shifts were 0.32 V off, where 0.25 was allowed and predicting no change gives 0.44. That supports a large change's direction, and not its size. The other quantities are unchecked. No measured shift was compared for Ge. No measured shift was compared for Th.", "limits": "There is no silicon channel, gate metal or fixed charge, and the layer was put at the interface by hand. The potentials have no explicit long-range electrostatics. PET-MAD's energies favour large dipoles more than r²SCAN's do, so it probably exaggerates differences between layers. The slab's free faces can set its gap. The melt's height is fixed by an assumed volume for each oxide, which the added thickness mostly repeats.", "note": "This is one small glass. Its step scatters from glass to glass by 0.6 to 1.2 V, depending on the layer, so only the mean of many is a prediction. A state's shares are as the DFT code divides it among the atoms, and another division would give other shares.", "zero_of_the_shifts": "The blank only adds HfO₂ to HfO₂, which should shift nothing, yet its vacuum step lies 0.26 ± 0.05 V from that of the stack with no layer, for an unknown cause. So the zero of these shifts is unsure by about that much, and those from the blank were mostly more negative than the measured ones.", "threshold_shift_of_all_cells_V": {"mean": -0.305, "standard_error": 0.062, "cells": 126, "mean_from_the_stack_with_no_layer": -0.036}, "r2SCAN": {"vacuum_step_hafnia_less_silica_eV": -1.47, "slab_gap_eV": 3.95, "highest_filled_state_shares": {"O": 0.94, "Si": 0.03, "Hf": 0.0, "Th": 0.03, "Ge": 0.0}, "lowest_empty_state_shares": {"O": 0.44, "Si": 0.0, "Hf": 0.55, "Th": 0.01, "Ge": 0.0}, "threshold_shift_V": 0.087, "largest_force_left_eV_per_angstrom": 0.062, "dopants": {"Ge": {"effective_coordination_number": 3.96, "oxygen_bond_angstrom": 1.759, "share_of_its_oxygens_on_Si": 0.0, "share_of_its_oxygens_on_Hf": 0.62}, "Th": {"effective_coordination_number": 6.12, "oxygen_bond_angstrom": 2.376, "share_of_its_oxygens_on_Si": 0.48, "share_of_its_oxygens_on_Hf": 0.45}}, "Si_O_Si_bridges": 42, "oxygens_on_one_Si": 12, "O_O_bonds": 0}, "structure_from_the_learned_potentials": {"cell_angstrom": [10.5, 10.5, 30.0], "elements": "O O O O O O O O Si O Si O O O Si O Si O O Si O Si O O Si Si Si O O O Si O O O Si O Si O O O Si O O O O O O O O Si Si Si Si O Si O O O O Si O O Si O Si O Si O O O Si Si Hf O O Hf Hf O O O O Hf O O O O O Hf O Hf O O O O Hf O O Hf O Hf O Hf O O O O O O Hf O O O O Hf Hf Hf O Hf O O Hf O O O Hf O Hf O O O Hf Hf O O Hf O Hf O O O Hf O Hf O O Th O Th Ge Ge O Th O O Th O Th O O O O O O Th O O O O", "tags": "001010101101101100101000000111100101010101101000101000101111001110101011212122221212212111121121211212122211222212112122112122122122112111121211111111111111111111111111", "positions_angstrom": [[5.346, 7.885, 5.731], [6.791, 5.822, 6.131], [6.068, 0.234, 10.27], [0.037, 2.566, 6.947], [5.028, 6.429, 11.473], [3.437, 4.273, 8.366], [7.485, 7.004, 12.227], [1.665, 0.792, 5.978], [4.034, 7.745, 11.46], [7.533, 2.285, 10.725], [1.586, 2.216, 6.741], [7.27, 5.301, 10.127], [0.116, 8.671, 10.875], [2.336, 8.826, 7.477], [7.534, 0.88, 9.802], [2.7, 2.291, 13.113], [7.77, 0.373, 6.579], [4.191, 5.452, 6.107], [8.615, 4.238, 12.314], [1.474, 7.513, 7.953], [6.072, 3.859, 12.581], [8.383, 5.905, 6.401], [7.542, 0.557, 8.175], [5.347, 9.317, 7.927], [9.937, 8.491, 6.191], [5.214, 8.133, 9.042], [2.143, 9.734, 6.116], [0.692, 0.448, 11.992], [6.584, 8.536, 14.264], [3.9, 8.227, 9.919], [9.991, 10.053, 11.467], [5.153, 6.782, 8.126], [8.458, 3.424, 8.266], [3.248, 0.21, 10.81], [2.932, 2.97, 9.18], [4.595, 8.954, 12.353], [5.375, 6.476, 6.529], [0.172, 6.217, 11.834], [8.534, 5.994, 8.026], [2.462, 7.472, 11.896], [9.028, 3.075, 6.768], [7.619, 1.934, 13.419], [9.837, 4.632, 10.046], [8.937, 9.77, 6.28], [0.545, 3.707, 12.371], [9.098, 7.178, 5.654], [3.725, 9.862, 5.675], [1.899, 6.135, 7.174], [8.812, 0.08, 10.444], [8.52, 4.809, 9.136], [7.474, 7.214, 13.842], [2.922, 4.879, 6.935], [5.168, 9.394, 6.298], [10.449, 7.977, 7.645], [9.902, 8.917, 14.05], [0.84, 8.941, 5.412], [6.523, 7.891, 9.988], [9.067, 9.628, 12.788], [0.936, 8.603, 13.703], [2.142, 3.548, 12.256], [6.382, 10.398, 5.865], [2.355, 1.893, 8.127], [1.027, 7.356, 11.023], [4.376, 2.253, 9.598], [7.444, 3.086, 12.236], [8.192, 1.866, 6.071], [4.607, 1.046, 10.63], [2.261, 3.598, 6.143], [1.499, 7.038, 9.508], [8.988, 4.465, 5.916], [10.017, 4.708, 11.667], [6.599, 6.551, 10.949], [3.804, 2.34, 24.163], [9.406, 0.797, 17.513], [2.515, 4.093, 24.533], [6.294, 5.772, 16.482], [1.139, 4.092, 23.063], [0.017, 9.342, 22.767], [7.796, 5.835, 22.573], [7.791, 9.337, 22.572], [0.578, 5.552, 15.515], [3.801, 9.34, 24.164], [6.202, 7.896, 16.875], [5.27, 5.841, 22.766], [4.955, 7.59, 24.584], [6.687, 0.668, 20.949], [2.543, 9.34, 22.581], [0.113, 5.851, 20.254], [7.053, 10.463, 16.058], [7.999, 2.556, 20.479], [8.957, 7.052, 20.381], [7.761, 7.588, 24.525], [3.952, 2.168, 19.361], [4.416, 5.698, 15.571], [1.138, 7.593, 23.065], [1.424, 2.015, 18.615], [2.51, 0.59, 24.535], [2.638, 8.889, 20.47], [6.31, 3.752, 16.152], [3.807, 5.84, 24.161], [9.005, 7.56, 14.324], [6.39, 4.091, 23.058], [4.387, 9.816, 19.946], [10.201, 7.592, 24.588], [4.957, 4.09, 24.586], [2.513, 7.593, 24.537], [7.101, 2.136, 18.721], [8.972, 4.375, 20.199], [9.049, 9.34, 24.156], [2.546, 5.844, 22.58], [0.019, 2.342, 22.767], [5.265, 9.342, 22.768], [0.308, 5.702, 18.356], [9.051, 2.341, 24.157], [5.126, 9.436, 15.889], [0.069, 0.411, 19.04], [4.953, 0.591, 24.588], [2.265, 2.413, 20.439], [7.76, 0.593, 24.521], [10.2, 0.591, 24.585], [5.294, 7.958, 18.972], [6.211, 6.064, 18.711], [7.762, 4.093, 24.534], [9.499, 9.151, 19.033], [6.382, 0.592, 23.056], [7.793, 2.349, 22.573], [8.076, 9.301, 20.459], [0.022, 5.843, 22.772], [10.204, 4.089, 24.587], [6.548, 3.986, 20.955], [1.136, 0.592, 23.063], [9.051, 5.839, 24.159], [2.296, 3.407, 10.606], [3.518, 8.579, 14.887], [6.385, 7.592, 23.055], [1.25, 4.096, 20.869], [3.083, 1.707, 17.32], [1.139, 7.531, 20.934], [9.263, 3.766, 16.784], [2.545, 2.338, 22.581], [7.373, 5.782, 20.38], [5.267, 2.342, 22.768], [5.534, 0.811, 19.247], [3.682, 7.354, 19.912], [6.523, 7.728, 20.821], [2.749, 0.002, 12.987], [6.83, 9.527, 18.872], [6.521, 10.429, 12.948], [9.943, 5.39, 16.836], [2.258, 9.091, 17.111], [3.359, 2.992, 15.972], [2.227, 6.749, 14.704], [9.715, 9.819, 15.347], [4.82, 0.623, 17.323], [7.924, 2.128, 16.413], [3.928, 8.622, 17.475], [4.626, 3.708, 14.274], [1.458, 0.616, 20.882], [9.185, 0.816, 20.438], [2.232, 0.184, 16.358], [4.882, 0.326, 14.419], [1.685, 9.553, 18.765], [1.278, 7.843, 16.511], [8.484, 8.904, 16.935], [2.884, 4.794, 13.052], [4.994, 1.402, 12.167], [8.49, 6.429, 16.926], [6.961, 5.928, 14.617]]}, "structure_after_r2SCAN": {"cell_angstrom": [10.5, 10.5, 30.0], "elements": "O O O O O O O O Si O Si O O O Si O Si O O Si O Si O O Si Si Si O O O Si O O O Si O Si O O O Si O O O O O O O O Si Si Si Si O Si O O O O Si O O Si O Si O Si O O O Si Si Hf O O Hf Hf O O O O Hf O O O O O Hf O Hf O O O O Hf O O Hf O Hf O Hf O O O O O O Hf O O O O Hf Hf Hf O Hf O O Hf O O O Hf O Hf O O O Hf Hf O O Hf O Hf O O O Hf O Hf O O Th O Th Ge Ge O Th O O Th O Th O O O O O O Th O O O O", "tags": "001010101101101100101000000111100101010101101000101000101111001110101011212122221212212111121121211212122211222212112122112122122122112111121211111111111111111111111111", "positions_angstrom": [[5.346, 7.885, 5.731], [6.791, 5.822, 6.131], [5.992, 0.185, 10.258], [0.037, 2.566, 6.947], [4.961, 6.33, 11.367], [3.437, 4.273, 8.366], [7.472, 6.796, 12.122], [1.665, 0.792, 5.978], [3.998, 7.658, 11.387], [7.533, 2.184, 10.736], [1.586, 2.216, 6.741], [7.194, 5.206, 10.036], [-0.038, 8.47, 10.835], [2.336, 8.826, 7.477], [7.471, 0.802, 9.802], [2.574, 2.047, 12.953], [7.77, 0.373, 6.579], [4.191, 5.452, 6.107], [8.538, 4.145, 12.305], [1.474, 7.513, 7.953], [5.996, 3.8, 12.473], [8.383, 5.905, 6.401], [7.542, 0.557, 8.175], [5.347, 9.317, 7.927], [9.937, 8.491, 6.191], [5.214, 8.133, 9.042], [2.143, 9.734, 6.116], [0.544, 0.261, 11.936], [6.443, 8.252, 14.121], [3.862, 8.196, 9.868], [9.85, 9.863, 11.418], [5.153, 6.782, 8.126], [8.458, 3.424, 8.266], [3.229, 0.164, 10.85], [2.932, 2.97, 9.18], [4.573, 8.851, 12.277], [5.375, 6.476, 6.529], [0.236, 6.052, 11.902], [8.534, 5.994, 8.026], [2.423, 7.412, 11.841], [9.028, 3.075, 6.768], [7.481, 1.862, 13.455], [9.809, 4.648, 10.071], [8.937, 9.77, 6.28], [0.414, 3.493, 12.339], [9.098, 7.178, 5.654], [3.725, 9.862, 5.675], [1.899, 6.135, 7.174], [8.7, -0.081, 10.408], [8.52, 4.809, 9.136], [7.357, 6.954, 13.725], [2.922, 4.879, 6.935], [5.168, 9.394, 6.298], [10.449, 7.977, 7.645], [9.765, 8.687, 13.968], [0.84, 8.941, 5.412], [6.506, 7.851, 9.995], [8.915, 9.433, 12.733], [0.777, 8.392, 13.557], [1.999, 3.328, 12.16], [6.382, 10.398, 5.865], [2.355, 1.893, 8.127], [0.968, 7.23, 11.005], [4.343, 2.266, 9.676], [7.358, 2.998, 12.221], [8.192, 1.866, 6.071], [4.562, 1.024, 10.677], [2.261, 3.598, 6.143], [1.469, 6.969, 9.494], [8.988, 4.465, 5.916], [9.956, 4.595, 11.69], [6.533, 6.439, 10.862], [3.403, 1.922, 23.887], [9.048, 0.507, 17.367], [2.114, 3.675, 24.257], [5.984, 5.436, 16.249], [0.738, 3.674, 22.787], [-0.384, 8.924, 22.49], [7.395, 5.417, 22.296], [7.39, 8.919, 22.296], [0.331, 5.202, 15.24], [3.4, 8.922, 23.888], [5.898, 7.574, 16.645], [4.869, 5.423, 22.489], [4.554, 7.172, 24.308], [6.304, 0.256, 20.692], [2.142, 8.922, 22.304], [-0.246, 5.448, 19.987], [6.794, 10.212, 15.706], [7.631, 2.161, 20.209], [8.586, 6.647, 20.121], [7.36, 7.171, 24.248], [3.602, 1.773, 19.116], [4.184, 5.377, 15.344], [0.737, 7.175, 22.789], [1.077, 1.618, 18.366], [2.109, 0.172, 24.258], [2.269, 8.486, 20.188], [6.044, 3.42, 15.894], [3.406, 5.422, 23.885], [8.872, 7.33, 14.253], [5.989, 3.674, 22.782], [4.029, 9.412, 19.695], [9.8, 7.175, 24.312], [4.556, 3.673, 24.309], [2.112, 7.175, 24.26], [6.731, 1.749, 18.475], [8.601, 3.974, 19.916], [8.648, 8.922, 23.88], [2.145, 5.426, 22.303], [-0.382, 1.924, 22.491], [4.864, 8.924, 22.492], [0.068, 5.33, 18.114], [8.65, 1.923, 23.88], [4.823, 9.121, 15.682], [-0.29, 0.027, 18.84], [4.552, 0.174, 24.311], [1.903, 2.024, 20.166], [7.358, 0.175, 24.245], [9.798, 0.173, 24.309], [4.933, 7.578, 18.728], [5.87, 5.685, 18.432], [7.361, 3.676, 24.258], [9.161, 8.766, 18.796], [5.981, 0.174, 22.779], [7.392, 1.931, 22.296], [7.713, 8.908, 20.2], [-0.379, 5.425, 22.496], [9.803, 3.672, 24.311], [6.175, 3.583, 20.685], [0.735, 0.174, 22.787], [8.65, 5.421, 23.882], [2.142, 3.345, 10.527], [3.31, 8.288, 14.625], [5.984, 7.174, 22.779], [0.858, 3.682, 20.608], [2.748, 1.358, 17.072], [0.767, 7.134, 20.666], [8.999, 3.506, 16.542], [2.144, 1.92, 22.305], [7.013, 5.377, 20.104], [4.866, 1.924, 22.491], [5.18, 0.434, 18.987], [3.305, 6.952, 19.619], [6.141, 7.317, 20.556], [2.552, -0.294, 12.963], [6.492, 9.148, 18.612], [6.414, 10.277, 12.981], [9.708, 5.108, 16.573], [1.94, 8.756, 16.835], [3.081, 2.658, 15.785], [2.056, 6.362, 14.494], [9.553, 9.567, 15.275], [4.482, 0.243, 17.086], [7.708, 1.842, 16.152], [3.602, 8.272, 17.22], [4.486, 3.249, 14.055], [1.088, 0.219, 20.621], [8.815, 0.415, 20.234], [1.959, -0.167, 16.036], [4.587, 0.137, 14.291], [1.343, 9.188, 18.478], [1.023, 7.468, 16.24], [8.149, 8.556, 16.695], [2.788, 4.542, 12.934], [5.049, 1.417, 12.178], [8.283, 6.176, 16.761], [6.836, 5.672, 14.482]]}, "run_times": ["melt and quench of 2 cells with the learned potential PET-MAD, 64 runs (168 atoms): 3,576 to 6,918 s each on 4 vCPUs (AMD EPYC, Intel Xeon).", "r²SCAN relaxation, 127 runs (168 atoms): 183 to 1,219 s each on 16 vCPUs (AMD EPYC, Intel Xeon).", "HSE06 single point, 4 runs (168 atoms): 518 to 1,259 s each on 16 vCPUs (AMD EPYC, Intel Xeon)."]}